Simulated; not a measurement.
{"formula": "Cs2UMo3O12", "space_group": "P2/c", "property": "effective masses", "method": {"name": "r²SCAN+U without spin–orbit coupling or phonons, as the bare bands' conductivity masses, averaged over each edge's carriers at 300 K", "program": "The DFT code and BoltzTraP2 26.3.1", "known_error": "We have no test on magnets or on f bands, whose masses depend strongly on the functional and the U."}, "notes": ["A carrier's mass is the harmonic mean over directions.", "The distance to the next band is the least at one k-point, among the states within 0.1 eV of the edge.", "A density-of-states mass is that of one band with both spins which would hold as many carriers.", "The moments are held in their order, which a real crystal may have lost at 300 K. Another order, even of nearly the same energy, can halve or double a heavy mass.", "Values are capped at 50 mₑ. A heavier mass is only rough, and the interpolation's noise can make it far too light.", "These masses can depend strongly on the U, and with the same U two codes differed by a quarter in one of our tests. Real carriers in such a crystal may hop as small polarons, which are left out.", "In reality an actinide's 5f bands are much changed by spin–orbit coupling and by correlation, which are left out, so the figures for any edge that is made of them are only a rough guide.", "Coordinates of k are in the reciprocal axes of the conventional cell.", "The remaining notes are on the crystal's structure and ground state.", "The gap in r²SCAN+U may be too narrow, but a U on Mo or W can also open a gap in a crystal that is really a metal.", "r²SCAN+U can choose the wrong magnetic order, or give one to a crystal that really has none.", "A U can give moments to a compound with one d electron that really has none, as it does the metal SrVO₃, and VO₂, whose ions really pair.", "With a U, an order of the d orbitals can distort a crystal far more than it really does."], "caution": "The crystal's structure or ground state is in some doubt; see the notes after the results.", "structure": {"cell": {"a": 7.596, "b": 7.352, "c": 12.789, "beta": 124.48}, "sites": [["Cs", "4g", 0.14, 0.2362, 0.1313], ["U", "2e", 0, 0.7533, 0.25], ["Mo", "2b", 0.5, 0.5, 0], ["Mo", "2d", 0.5, 0, 0], ["Mo", "2f", 0.5, 0.741, 0.25], ["O", "4g", 0.1858, 0.0511, 0.8767], ["O", "4g", 0.1855, 0.4429, 0.8784], ["O", "4g", 0.2071, 0.2266, 0.6818], ["O", "4g", 0.4522, 0.2612, 0.4449], ["O", "4g", 0.4556, 0.428, 0.6335], ["O", "4g", 0.4575, 0.0605, 0.6254]], "relaxed_in": "r²SCAN+U (U = 1 eV on uranium and 2.7 eV on Mo)", "starting_structure": "a calculated one from the Alexandria database"}, "values": {"electron_mass_mₑ": 1.3, "electron_masses_by_direction_mₑ": {"along a": 0.77, "normal to the ab plane": 1.4, "along b": 2.7}, "electron_density_of_states_mass_mₑ": 1.3, "effective_density_of_conduction_states_at_300_K_per_cm3": 3.7e+19, "conduction_bottom_at": "zone-boundary point k = (0.5, 0, 0)", "distance_to_the_next_conduction_band_of_its_spin_eV": 0.0, "distance_to_the_conduction_bottom_of_the_other_spin_eV": 0.1, "hole_mass_mₑ": 1.4, "hole_masses_by_direction_mₑ": {"along b": 0.89, "at 18° from the normal to the bc plane": 1.0, "at 18° from c": "over 50"}, "hole_density_of_states_mass_mₑ": 1.9, "effective_density_of_valence_states_at_300_K_per_cm3": 6.7e+19, "valence_top_at": "zone-boundary point k = (0, 0.5, 0)", "distance_to_the_next_valence_band_of_its_spin_eV": 0.18, "distance_to_the_valence_top_of_the_other_spin_eV": 0.39}, "ground_state": {"method": "r²SCAN+U", "program": "dft", "energy_above_hull_meV_per_atom": 49, "magnetic_order": "ferrimagnetic"}, "notes_on_the_results": {"notes": ["Holes, whose edge lies at the zone-boundary point k = (0, 0.5, 0): 0.89 mₑ along b, 1.00 at 18° from the normal to the bc plane and 270 at 18° from c, with a harmonic mean of 1.41. Their density-of-states mass, that of one band with both spins which would hold as many carriers as all their valleys do, is 1.93 mₑ. At the edge's own wavevector, the next band of its spin lies 0.40 eV lower. Among the states within 0.1 eV of the edge, that vertical distance falls to about 0.18 eV. The other spin's edge lies about 0.39 eV lower.", "The remaining notes are on the crystal's structure and ground state.", "The crystal's relaxation began in space group R-3m with 18 atoms in the primitive cell, and didn't keep that symmetry.", "Against the structure on which the magnetic orders were first compared, the lowest one's relaxation strains the crystal by up to 1.0% and shifts atoms by up to 0.20 Å."]}, "run_times": {"this_property": ["r²SCAN+U single point with band energies, 6 runs (36 atoms, 72 k-points, spin-polarised): from 85 s (bands at 33 k-points) to 12 min (bands at 320 k-points) on 16 vCPUs, summing to 47 min.", "BoltzTraP2, band interpolation and Boltzmann transport (36 atoms, 18 bands, 579 irreducible k-points): 20 s on 4 vCPUs (AMD EPYC).", "Together these used 13 vCPU-hours."]}}